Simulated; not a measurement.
{"formula": "ReI3", "space_group": "P2_1/m", "property": "refractive index and optical absorption", "method": {"name": "r²SCAN+rVV10 by independent particles, moved to HSE06's gap, without excitons, local fields, phonons or spin–orbit coupling", "program": "dft", "known_error": "In our tests on 54 crystals with direct gaps over 1.2 eV, it missed the refractive index measured below the gap by 3% on average, while Abbe numbers were about a quarter too high, and absorption near the edge was often only half the measured."}, "notes": ["The onsets share the error of HSE06's gap. We have no test on such crystals, and in our tests on other compounds of early transition metals HSE06 was usually wider than the measured gap, mostly an edge of absorption, by 0.4 to 1.0 eV."], "caution": "Some of these results are doubtful; see the notes after them.", "structure": {"cell": {"a": 8.826, "b": 11.366, "c": 9.31, "beta": 109.68}, "sites": [["Re", "2e", 0.1743, 0.25, 0.364], ["Re", "4f", 0.1697, 0.1411, 0.1385], ["I", "2e", 0.1546, 0.25, 0.8694], ["I", "2e", 0.4613, 0.25, 0.5634], ["I", "2e", 0.8909, 0.25, 0.3932], ["I", "4f", 0.1535, 0.5907, 0.9832], ["I", "4f", 0.1719, 0.0082, 0.3868], ["I", "4f", 0.4758, 0.0899, 0.1947]], "relaxed_in": "r²SCAN+rVV10", "starting_structure": "a calculated one from the Materials Project"}, "values": {"refractive_index_at_long_wavelengths": 2.88, "electronic_permittivity": 8.28, "refractive_index_at_589_nm": 3.07, "refractive_index_at_589_nm_by_polarisation": {"at 25° from a": 2.71, "at 45° from c": 3.24, "along b": 3.29}, "birefringence_at_long_wavelengths": 0.201, "birefringence_at_589_nm": 0.581, "abbe_number": null, "onset_of_direct_absorption_at_1_per_μm_eV": 1.41, "onset_above_band_gap_eV": 0.07, "onset_of_direct_absorption_at_10_per_μm_eV": 1.64, "direct_absorption_at_589_nm_per_μm": 19, "efficiency_of_an_ideal_solar_cell_0.5_μm_thick_by_direct_absorption_percent": 31.4}, "ground_state": {"method": "r²SCAN+rVV10", "program": "dft", "energy_above_hull_meV_per_atom": 0, "magnetic_order": "none"}, "notes_on_the_results": {"notes": ["Every transition is moved up by 0.39 eV, which makes the least direct gap 1.35 eV, as in HSE06. That is also its band gap, to within 0.02 eV.", "The transition across r²SCAN+rVV10's least direct gap, at Γ, is forbidden or nearly so: its Kane energy 2|p|²/m is under 0.01 eV. The first transition at that point whose mean Kane energy is 1 eV or more lies 1.89 eV higher.", "The polarisations' onsets lie close together: their spread, from where one reaches 1 per μm to where all do, is 0.07 eV.", "Up to 8 eV, the mean ε₂, smoothed by 0.1 eV, has peaks of 6.1 at 2.2 eV, 6.6 at 3.8 eV, 5.9 at 5.3 eV and 5.0 at 6.2 eV.", "Light of 589 nm lies above the direct gap, so the index there is the real part of a complex one, which we haven't tested and which can change fast with the wavelength. The mean index doesn't rise from 656 nm to 486, where it is 3.23 and 2.79, so it has no Abbe number.", "Sunlight (AM1.5G) offers 35.1 mA/cm² above the band gap of 1.34 eV, of which a film 500 nm thick on a mirror, with no reflection at its front, absorbs 32.8. With only the radiative loss of a perfect absorber with that gap, a film's efficiency would be 31.4%.", "Local fields would lower the index and the absorption most for light polarised perpendicular to its chains. If p, d or f levels of Re and I form a band edge, spin–orbit coupling mixes them, which can brighten a weak or forbidden transition, though not one that parity forbids.", "Spin–orbit coupling, which is left out, narrows the least direct gap by 0.08 eV, and may move the onsets by as much.", "The remaining notes are on the crystal's structure and ground state.", "At its size, the gap in r²SCAN+rVV10 is typically 20 to 40% too narrow, by our tests, and can be under half the real one."]}, "run_times": {"this_property": ["HSE06 single point with band energies (24 atoms, 8 k-points, bands at 6 k-points): 41 s on 32 vCPUs (AMD EPYC).", "HSE06 single point (24 atoms, 8 k-points): 19 s on 32 vCPUs (AMD EPYC).", "r²SCAN+rVV10 single point with independent-particle optics (24 atoms, 40 k-points, 376 bands, k·p interpolation between the k-points): 2.1 min on 16 vCPUs (AMD EPYC).", "r²SCAN+rVV10 single point with independent-particle optics (24 atoms, 40 k-points, 1 k-point for the optics, 71 empty bands): 71 s on 16 vCPUs (AMD EPYC).", "Together these used 85 vCPU-minutes."]}}